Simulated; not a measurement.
{"formula": "LiBa2ReN4", "space_group": "P2_1/m", "property": "Seebeck coefficient against doping and temperature", "of": {"carriers": "electrons"}, "method": {"name": "Boltzmann equation at a constant relaxation time, on r²SCAN's bands with spin–orbit coupling", "program": "The DFT code and BoltzTraP2 26.3.1", "known_error": "In our only tests with gaps over 1 eV in r²SCAN, on three oxides and TiCoSb, whose gaps reach 2.2 eV, it fell short of all 14 measured coefficients, typically by a third."}, "notes": ["BoltzTraP2 interpolated the bands from 254 k-points that symmetry leaves distinct, and misses further points near the edges by about 1 meV.", "Each mass is that of one parabolic band with as many electrons and the same conductivity or Seebeck coefficient.", "The values without an axis are for grains of all orientations side by side. In so low a symmetry the axes are the conductivity's principal ones, which are found anew at each doping and temperature.", "While one sign of carrier conducts, the coefficient depends on how the relaxation time changes with energy, and not on its length. The second set of values has scattering in proportion to the density of states, which in doped crystals missed measurements by more, nearly always falling short, and sometimes had the wrong sign.", "The highest power factor is sought among the dopings of 10¹⁷ to 10²¹ per cm³ that give the coefficient the carriers' own sign, and leave the Fermi level within 0.5 eV of the gap.", "Doping only moves the Fermi level in the static crystal's bands, which is crude at 10²¹ per cm³. Phonon drag and polarons are left out, and whether the crystal can be so doped or so heated isn't calculated.", "The remaining notes are on the crystal's structure and ground state.", "The gap in r²SCAN is typically 20 to 30% too narrow, by our tests."], "structure": {"cell": {"a": 6.54, "b": 6.002, "c": 7.485, "beta": 109.71}, "sites": [["Li", "2e", 0.15, 0.25, 0.3644], ["Ba", "2e", 0.6912, 0.25, 0.4217], ["Ba", "2e", 0.7647, 0.25, 0.946], ["Re", "2e", 0.2073, 0.25, 0.7861], ["N", "2e", 0.3727, 0.25, 0.0337], ["N", "2e", 0.3793, 0.25, 0.6343], ["N", "4f", 0.032, 0.0077, 0.7347]], "relaxed_in": "r²SCAN", "starting_structure": "a calculated one from the Materials Project"}, "values": {"net_doping_per_cm3": [1e+18, 1e+19, 1e+20, 1e+21], "seebeck_coefficient_microvolt_per_K": {"300 K": [-484, -288, -115, -24], "600 K": [-572, -374, -186, -48], "900 K": [-622, -424, -230, -69]}, "seebeck_coefficient_with_scattering_by_density_of_states_microvolt_per_K": {"300 K": [-436, -243, -84, -9], "600 K": [-525, -328, -145, -18], "900 K": [-574, -376, -185, -29]}, "seebeck_coefficient_by_axis_microvolt_per_K": {"best conducting": {"300 K": [-484, -288, -115, -28], "600 K": [-572, -375, -187, -54], "900 K": [-624, -426, -233, -76]}, "second": {"300 K": [-482, -286, -113, -23], "600 K": [-568, -370, -182, -43], "900 K": [-616, -418, -225, -61]}, "third": {"300 K": [-492, -296, -123, -10], "600 K": [-582, -384, -194, -26], "900 K": [-627, -429, -234, -55]}}, "conductivity_over_relaxation_time_1e18_per_ohm_m_s": {"300 K": [0.039, 0.39, 3.8, 32], "600 K": [0.037, 0.37, 3.7, 30], "900 K": [0.036, 0.36, 3.5, 29]}, "conductivity_over_relaxation_time_by_axis_1e18_per_ohm_m_s": {"best conducting": {"300 K": [0.064, 0.64, 6.3, 54], "600 K": [0.062, 0.62, 6.1, 53], "900 K": [0.059, 0.59, 5.9, 50]}, "second": {"300 K": [0.043, 0.42, 4.1, 31], "600 K": [0.04, 0.4, 3.9, 30], "900 K": [0.038, 0.38, 3.7, 28]}, "third": {"300 K": [0.0098, 0.098, 1.0, 9.6], "600 K": [0.01, 0.1, 1.0, 8.6], "900 K": [0.01, 0.1, 1.0, 7.9]}}, "fermi_level_above_the_conduction_band_bottom_eV": {"300 K": [-0.08, -0.02, 0.08, 0.37], "600 K": [-0.22, -0.09, 0.05, 0.36], "900 K": [-0.37, -0.19, 0.01, 0.34]}, "conductivity_mass_in_electron_masses": {"300 K": [0.73, 0.73, 0.74, 0.89], "600 K": [0.75, 0.75, 0.77, 0.92], "900 K": [0.79, 0.79, 0.8, 0.98]}, "seebeck_mass_in_electron_masses": {"300 K": [0.93, 0.93, 0.92, 0.81], "600 K": [0.92, 0.92, 0.91, 0.8], "900 K": [0.9, 0.9, 0.89, 0.79]}, "highest_power_factor_over_relaxation_time_1e10_W_per_m_K2_s": {"300 K": 5.1, "600 K": 13, "900 K": 22}, "doping_at_that_power_factor_per_cm3": {"300 K": 7e+19, "600 K": 2e+20, "900 K": 3e+20}, "seebeck_coefficient_at_that_power_factor_microvolt_per_K": {"300 K": -137, "600 K": -144, "900 K": -154}, "gap_of_these_bands_eV": 2.19}, "ground_state": {"method": "r²SCAN", "program": "dft", "energy_above_hull_meV_per_atom": 0, "magnetic_order": "none"}, "notes_on_the_results": {"notes": ["The bands have a gap of 2.19 eV, against a gap of 2.19 eV without spin–orbit coupling.", "Within 0.3 eV of their bottom, the conduction bands have minima at Γ (one valley)."]}, "run_times": {"this_property": ["r²SCAN+SOC single point with band energies, 3 runs (16 atoms, 36 k-points): from 21 s (bands at 48 k-points) to 48 s (bands at 149 k-points) on 16 vCPUs (AMD EPYC), summing to 1.7 min.", "BoltzTraP2, band interpolation and Boltzmann transport (16 atoms, 11 bands, 254 irreducible k-points): 5 s on 4 vCPUs (AMD EPYC).", "BoltzTraP2, band interpolation and search for valleys (16 atoms, 11 bands, 254 irreducible k-points): 3 s on 4 vCPUs (AMD EPYC).", "Together these used 28 vCPU-minutes."]}}